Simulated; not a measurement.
{"formula": "C14H18Cl4", "space_group": "P2_1/c", "property": "refractive index and optical absorption", "method": {"name": "r²SCAN+rVV10 by independent particles, moved to HSE06's gap, without excitons, local fields, phonons or spin–orbit coupling", "program": "dft", "known_error": "In our tests on three crystals of molecules or rare-gas atoms the refractive index was 6 to 9% too high, partly because their relaxed cells are denser than the measured ones."}, "notes": ["The onsets rest on HSE06's gap, which is too narrow in such crystals, and leave out excitons, which lower a real edge and so take back much of that error, or reverse it. In our two tests, that gap lay 0.3 and 0.4 eV above the measured edge of absorption.", "Coordinates of k are in the reciprocal axes of the conventional cell.", "The remaining notes are on the crystal's structure and ground state.", "In a crystal of molecules, the gap in r²SCAN+rVV10 was typically 35 to 45% narrower than by G₀W₀ in our tests."], "values": {"refractive_index_at_long_wavelengths": 1.71, "electronic_permittivity": 2.94, "refractive_index_at_589_nm": 1.74, "refractive_index_at_589_nm_by_polarisation": {"along b": 1.7, "at 3° from a": 1.74, "nearly perpendicular to the ab plane": 1.78}, "birefringence_at_long_wavelengths": 0.07, "birefringence_at_589_nm": 0.081, "abbe_number": 36, "onset_of_direct_absorption_at_1_per_μm_eV": 5.45, "onset_above_band_gap_eV": 0.09, "onset_of_direct_absorption_at_10_per_μm_eV": 5.45, "direct_absorption_at_589_nm_per_μm": 0, "efficiency_of_an_ideal_solar_cell_0.5_μm_thick_by_direct_absorption_percent": 0.0}, "structure": {"cell": {"a": 6.398, "b": 14.456, "c": 8.145, "beta": 106.28}, "sites": [["C", "4e", 0.0241, 0.0146, 0.1723], ["C", "4e", 0.1669, 0.5409, 0.4484], ["C", "4e", 0.194, 0.5265, 0.6225], ["C", "4e", 0.2206, 0.6934, 0.852], ["C", "4e", 0.369, 0.1779, 0.5773], ["C", "4e", 0.4007, 0.555, 0.7524], ["C", "4e", 0.4124, 0.659, 0.7948], ["H", "4e", 0.0425, 0.0262, 0.3073], ["H", "4e", 0.067, 0.6803, 0.7556], ["H", "4e", 0.2334, 0.7332, 0.3828], ["H", "4e", 0.2375, 0.1485, 0.621], ["H", "4e", 0.2976, 0.573, 0.4076], ["H", "4e", 0.3605, 0.1509, 0.4505], ["H", "4e", 0.4057, 0.6973, 0.6773], ["H", "4e", 0.42, 0.5154, 0.87], ["H", "4e", 0.4597, 0.0386, 0.7949], ["Cl", "4e", 0.2027, 0.6351, 0.0448], ["Cl", "4e", 0.3104, 0.2, 0.0496]], "relaxed_in": "r²SCAN+rVV10", "starting_structure": "a measured one from the Crystallography Open Database"}, "ground_state": {"method": "r²SCAN+rVV10", "program": "dft", "energy_above_hull_meV_per_atom": 92, "magnetic_order": "none"}, "notes_on_the_results": {"notes": ["Every transition is moved up by 0.79 eV, which makes the least direct gap 5.45 eV, as in HSE06. The band gap in HSE06 is 5.36 eV, and without phonons nothing is absorbed between the two.", "The transition across r²SCAN+rVV10's least direct gap, at the zone-boundary point k = (0.5, 0, 0), is allowed: its Kane energy 2|p|²/m is 1.47 eV, as a mean over polarisations. Several states lie at each end, and the Kane energy is summed over those at one end.", "The polarisations' onsets lie close together: their spread, from where one reaches 1 per μm to where all do, is 0.04 eV.", "Up to 12 eV, the mean ε₂, smoothed by 0.1 eV, has peaks of 4.2 at 5.7 eV, 0.80 at 6.8 eV and 4.0 at 11.4 eV.", "The remaining notes are on the crystal's structure and ground state.", "Its volume ends 7% smaller than in the measured structure from which it began. The calculation leaves out thermal and zero-point expansion."]}, "run_times": {"this_property": ["HSE06 single point with band energies (72 atoms, 10 k-points, bands at 6 k-points): 23 s on 32 vCPUs (AMD EPYC).", "r²SCAN+rVV10 single point with independent-particle optics (72 atoms, 24 k-points, 12-point k-mesh for the optics, 276 bands, k·p interpolation between the k-points): 45 s on 16 vCPUs (AMD EPYC).", "r²SCAN+rVV10 single point with independent-particle optics (72 atoms, 24 k-points, 1 k-point for the optics, 117 empty bands): 30 s on 16 vCPUs (AMD EPYC).", "Together these used 32 vCPU-minutes."]}}